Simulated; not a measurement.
{"formula": "C14H18Cl2N2", "space_group": "C2", "property": "electric field gradients and quadrupole couplings", "method": {"name": "r²SCAN+rVV10", "program": "dft", "known_error": "In our tests on 74 crystals, 83 quadrupole couplings of various elements lay typically 10% from the measured ones, and within 25% four times in five, though small ones can be far off."}, "notes": ["The gradients are for atoms at rest. Vzz is the tensor's principal value of largest size. A coupling is the size of eQVzz/h, for the isotope's tabulated quadrupole moment Q (Stone, IAEA, INDC(NDS)-0833, 2021). A site's number counts its element's sites in the structure's order.", "Our tests had no ²H, and no ¹⁴N in a molecule. Where water or a CH₃, NH₃ or NH₄ group turns, a measured coupling is an average, and can be far smaller.", "The remaining notes are on the crystal's structure and ground state.", "In a crystal of molecules, the gap in r²SCAN+rVV10 was typically 35 to 45% narrower than by G₀W₀ in our tests."], "values": {"sites": {"C1": {"Vzz_1e21_V_per_m2": 2.28, "asymmetry": 0.43}, "C2": {"Vzz_1e21_V_per_m2": 2.8, "asymmetry": 0.11}, "C3": {"Vzz_1e21_V_per_m2": 0.79, "asymmetry": 0.29}, "C4": {"Vzz_1e21_V_per_m2": 2.85, "asymmetry": 0.18}, "C5": {"Vzz_1e21_V_per_m2": 2.69, "asymmetry": 0.18}, "C6": {"Vzz_1e21_V_per_m2": 2.57, "asymmetry": 0.13}, "C7": {"Vzz_1e21_V_per_m2": -3.23, "asymmetry": 0.44}, "H1": {"Vzz_1e21_V_per_m2": 2.84, "asymmetry": 0.04, "isotope": "2H", "quadrupole_coupling_size_MHz": 0.196, "highest_NQR_line_MHz": 0.149}, "H2": {"Vzz_1e21_V_per_m2": 2.91, "asymmetry": 0.06, "isotope": "2H", "quadrupole_coupling_size_MHz": 0.201, "highest_NQR_line_MHz": 0.154}, "H3": {"Vzz_1e21_V_per_m2": 2.73, "asymmetry": 0.04, "isotope": "2H", "quadrupole_coupling_size_MHz": 0.189, "highest_NQR_line_MHz": 0.143}, "H4": {"Vzz_1e21_V_per_m2": 2.77, "asymmetry": 0.04, "isotope": "2H", "quadrupole_coupling_size_MHz": 0.191, "highest_NQR_line_MHz": 0.145}, "H5": {"Vzz_1e21_V_per_m2": 2.8, "asymmetry": 0.08, "isotope": "2H", "quadrupole_coupling_size_MHz": 0.194, "highest_NQR_line_MHz": 0.149}, "H6": {"Vzz_1e21_V_per_m2": 2.75, "asymmetry": 0.09, "isotope": "2H", "quadrupole_coupling_size_MHz": 0.19, "highest_NQR_line_MHz": 0.147}, "H7": {"Vzz_1e21_V_per_m2": 2.79, "asymmetry": 0.05, "isotope": "2H", "quadrupole_coupling_size_MHz": 0.193, "highest_NQR_line_MHz": 0.147}, "H8": {"Vzz_1e21_V_per_m2": 2.63, "asymmetry": 0.03, "isotope": "2H", "quadrupole_coupling_size_MHz": 0.182, "highest_NQR_line_MHz": 0.138}, "H9": {"Vzz_1e21_V_per_m2": 2.21, "asymmetry": 0.03, "isotope": "2H", "quadrupole_coupling_size_MHz": 0.153, "highest_NQR_line_MHz": 0.116}, "N": {"Vzz_1e21_V_per_m2": 2.48, "asymmetry": 0.31, "isotope": "14N", "quadrupole_coupling_size_MHz": 1.23, "highest_NQR_line_MHz": 1.01}, "Cl": {"Vzz_1e21_V_per_m2": -3.52, "asymmetry": 0.1, "Vzz_axis": "at 89° to the line to its nearest atom, an H", "isotope": "35Cl", "quadrupole_coupling_size_MHz": 6.96, "highest_NQR_line_MHz": 3.49}}}, "structure": {"cell": {"a": 23.865, "b": 6.107, "c": 4.735, "beta": 101.58}, "sites": [["C", "4c", 0.0299, 0, 0.4765], ["C", "4c", 0.047, 0.8284, 0.3178], ["C", "4c", 0.0566, 0.3416, 0.7817], ["C", "4c", 0.0702, 0.1608, 0.5926], ["C", "4c", 0.1018, 0.8166, 0.2619], ["C", "4c", 0.1254, 0.1489, 0.5366], ["C", "4c", 0.1402, 0.9801, 0.3707], ["H", "4c", 0.0109, 0.3544, 0.7734], ["H", "4c", 0.0162, 0.7024, 0.2355], ["H", "4c", 0.0777, 0.3112, 1.0058], ["H", "4c", 0.0726, 0.4981, 0.719], ["H", "4c", 0.1148, 0.6832, 0.1388], ["H", "4c", 0.1566, 0.2734, 0.624], ["H", "4c", 0.2042, 0.8397, 0.1913], ["H", "4c", 0.2054, 0.1172, 0.1983], ["H", "4c", 0.2288, 0.974, 0.5003], ["N", "4c", 0.1975, 0.9767, 0.3082], ["Cl", "4c", 0.2131, 0.4715, 0.1205]], "relaxed_in": "r²SCAN+rVV10", "starting_structure": "a measured one from the Crystallography Open Database"}, "ground_state": {"method": "r²SCAN+rVV10", "program": "dft", "energy_above_hull_meV_per_atom": 131, "magnetic_order": "none"}, "notes_on_the_results": {"notes": ["Among the atoms of Cl, Vzz lies along 2 different directions.", "By Löwdin's projections, Cl's p orbital along the axis of Vzz holds 1.95 electrons, and the two across it 1.87 each on average. These counts move charge from anions to cations, so they compare only between sites with like neighbours, and to about 0.03 electron. In our tests an imbalance of under 0.2 electron followed the gradient poorly."]}, "run_times": {"this_property": ["r²SCAN+rVV10 single point with electric field gradients (36 atoms, 120 k-points): 15 s on 16 vCPUs (AMD EPYC).", "r²SCAN+rVV10 single point (36 atoms, 120 k-points): 30 s on 16 vCPUs (Intel Xeon).", "Together these used 12 vCPU-minutes."]}}